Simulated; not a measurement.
{"formula": "Hf3Mn2Si4", "space_group": "C2/m", "property": "electric field gradients and quadrupole couplings", "method": {"name": "r²SCAN", "program": "dft", "known_error": "In our tests on 74 crystals, none a known magnet or with a U, 83 quadrupole couplings lay typically 10% from the measured ones, but small ones can be far off, and in four salts with nearly degenerate d orbitals Fe's Mössbauer splittings were mostly 1.6 to 3 times too large."}, "notes": ["The gradients are for atoms at rest. Vzz is the tensor's principal value of largest size. A coupling is the size of eQVzz/h, for the isotope's tabulated quadrupole moment Q (Stone, IAEA, INDC(NDS)-0833, 2021). A site's number counts its element's sites in the structure's order.", "Spin–orbit coupling is left out, which can move the gradients at and beside Hf. In our tests it moved some heavy elements' by next to nothing, and Bi's in Bi₂Se₃ by over half.", "The gradients are those of the magnetic state, whose order, uneven filling of the orbitals or slight distortion can give a site a gradient or an asymmetry that the structure's symmetry forbids. Where it makes a site's atoms differ, the largest is given. An NQR line leaves out the hyperfine field of that order, which would split it.", "The remaining notes are on the crystal's structure and ground state.", "r²SCAN can give a metal moments that are too large, or that the real one lacks, and can choose the wrong order."], "caution": "Some of these results are doubtful; see the notes after them.", "values": {"sites": {"Hf1": {"Vzz_1e21_V_per_m2": 7.2, "asymmetry": 0.86, "isotope": "177Hf", "quadrupole_coupling_size_MHz": 587, "highest_NQR_line_MHz": 116}, "Hf2": {"Vzz_1e21_V_per_m2": 6.82, "asymmetry": 0.23, "isotope": "177Hf", "quadrupole_coupling_size_MHz": 556, "highest_NQR_line_MHz": 118}, "Mn": {"Vzz_1e21_V_per_m2": -2.34, "asymmetry": 1.0, "isotope": "55Mn", "quadrupole_coupling_size_MHz": 18.6, "highest_NQR_line_MHz": 4.94}, "Si1": {"Vzz_1e21_V_per_m2": 3.11, "asymmetry": 0.83}, "Si2": {"Vzz_1e21_V_per_m2": -4.01, "asymmetry": 0.08}}}, "structure": {"cell": {"a": 10.296, "b": 3.837, "c": 7.654, "beta": 111.09}, "sites": [["Hf", "2a", 0, 0, 0], ["Hf", "4i", 0.3741, 0, 0.3051], ["Mn", "4i", 0.3131, 0, 0.6406], ["Si", "4i", 0.0773, 0, 0.4075], ["Si", "4i", 0.2865, 0, 0.9299]], "relaxed_in": "r²SCAN", "starting_structure": "a calculated one from the Alexandria database"}, "ground_state": {"method": "r²SCAN", "program": "dft", "energy_above_hull_meV_per_atom": 110, "magnetic_order": "antiferromagnetic"}, "notes_on_the_results": {"notes": ["By Löwdin's projections, Mn's d orbitals hold 5.92 electrons, and dxy + dx²−y² − (dxz + dyz)/2 − dz² is −0.06, with z along the axis of Vzz. These counts move charge from anions to cations, so they compare only between sites with like neighbours, and to about 0.03 electron. A positive imbalance makes Vzz more positive, but uneven p orbitals, which aren't counted, often outweigh it.", "At Hf1, Hf2, Si1 and Si2, a coarser mesh of k-points may change the gradient by up to a quarter, or by 0.04 × 10²¹ V/m² where it is small.", "Where the asymmetry is near 1, Vzz's sign and axis say little."]}, "run_times": {"this_property": ["r²SCAN single point with electric field gradients, 2 runs (18 atoms, spin-polarised): 1.7 min (400 k-points) and 3.3 min (800 k-points) on 16 vCPUs (AMD EPYC).", "r²SCAN single point (18 atoms, 400 k-points, spin-polarised): 2.2 min on 16 vCPUs (AMD EPYC).", "Together these used 1.9 vCPU-hours."]}}